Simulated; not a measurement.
{"formula": "CaNi2Zn9", "space_group": "I4_1/amd", "property": "plasma frequency and Fermi velocity", "method": {"name": "r²SCAN", "program": "The DFT code and BoltzTraP2 26.3.1", "known_error": "In our tests on 28 metals, its plasma frequencies missed the measured ones by 13% in the median and were mostly too high, most of all in the magnets Fe and FeSn, at 1.7 and 2.6 times the measured."}, "notes": ["BoltzTraP2 interpolated the bands from 2905 irreducible k-points. The sums over the Fermi surface are at 300 K, without spin–orbit coupling. The plasma frequency is Drude's, unscreened. All electrons are taken to have one mean free path λ, which isn't calculated. Correlations that make electrons heavier are left out."], "structure": {"origin_choice": 2, "cell": {"a": 10.274, "c": 6.705}, "sites": [["Ca", "4a", 0, 0.75, 0.125], ["Ni", "8d", 0, 0, 0.5], ["Zn", "4b", 0, 0.25, 0.375], ["Zn", "32i", 0.122, 0.045, 0.1891]], "relaxed_in": "r²SCAN", "starting_structure": "a calculated one from the Alexandria database"}, "values": {"plasma_frequency_eV": 3.72, "rms_fermi_velocity_1e5_m_per_s": 3.54, "resistivity_times_mean_free_path_1e-16_ohm_m2": 14.1, "lowest_plasma_frequency_eV": 3.54, "highest_plasma_frequency_eV": 3.81, "resistivity_times_mean_free_path_along_best_axis_1e-16_ohm_m2": 13.3, "resistivity_times_mean_free_path_along_worst_axis_1e-16_ohm_m2": 15.9}, "ground_state": {"method": "r²SCAN", "program": "dft", "energy_above_hull_meV_per_atom": 21, "magnetic_order": "none"}, "notes_on_the_results": {"notes": ["The plasma frequency is 3.81 eV in the ab plane and 3.54 along c, with a root mean square of 3.72. On their own k-mesh, these sums have 0.63 states per eV and atom at the Fermi level.", "The resistivity times λ is 13.3 × 10⁻¹⁶ Ω m² in the ab plane and 15.9 along c, with a harmonic mean of 14.1."]}, "run_times": {"this_property": ["r²SCAN single point with band energies, 13 runs (24 atoms, 160 k-points): from 20 s (bands at 36 k-points) to 4.8 min (bands at 968 k-points) on 16 vCPUs, summing to 25 min.", "BoltzTraP2, band interpolation and Boltzmann transport, 6 runs (24 atoms, 10 bands): from 3 s (36 irreducible k-points) to 76 s (2,905 irreducible k-points) on 4 vCPUs (AMD EPYC), summing to 1.7 min.", "Together these used 6.7 vCPU-hours."]}}